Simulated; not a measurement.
{"formula": "LiMg2InSe4", "space_group": "Pmn2_1", "property": "point defect", "of": {"defect": "Se vacancy", "site": ["Se", "4b", 0.246, 0.3326, 0.1211]}, "method": {"name": "HSE06 supercell at one k-point, with the atoms held where r²SCAN+rVV10 left them after a search in PBEsol, and corrected for its size", "program": "VASP 6.6.1, with our DFT code for the band gap and the permittivities, and pydefect 0.10.1 for the correction", "known_error": "Seven anion vacancies' levels were 0.5 eV from measured ones on average."}, "notes": ["Only the nearest neighbours are listed, so longer bonds may be left out.", "The remaining notes are on the crystal's structure and ground state.", "The gap in r²SCAN+rVV10 is typically 20 to 30% too narrow, by our tests."], "caution": "Some of these results are doubtful; see the notes after them.", "values": {"host_band_gap_eV": 3.11, "stable_charges": [2, 0], "further_charges_may_be_stable": true, "transition_levels": [{"charges": "+2/0", "above_valence_band_eV": 1.48, "below_conduction_band_eV": 1.63}]}, "structure": {"cell": {"a": 8.431, "b": 7.248, "c": 6.813}, "sites": [["Li", "2a", 0, 0.1624, 0], ["Mg", "4b", 0.2486, 0.3324, 0.4988], ["In", "2a", 0, 0.8309, 0.4977], ["Se", "2a", 0, 0.1668, 0.6269], ["Se", "2a", 0, 0.8313, 0.1171], ["Se", "4b", 0.246, 0.3326, 0.1211]], "relaxed_in": "r²SCAN+rVV10", "starting_structure": "a calculated one from the Alexandria database"}, "ground_state": {"method": "r²SCAN+rVV10", "program": "our DFT code", "energy_above_hull_meV_per_atom": 13, "magnetic_order": "none"}, "notes_on_the_results": {"notes": ["Charges from +2 to 0 were calculated, in a supercell of 48 atoms whose images lie 9.9 Å apart. There, at one mean-value k-point, away from Γ, VASP relaxed ten defect structures with PBEsol, and then, with r²SCAN+rVV10, the best at each charge that the defect held. A relaxation stops, often at its first step in the second functional, once it is predicted to gain under 4 meV more in the first or 8 meV in the second, and that gain is counted. One that runs out of steps may have up to 50 meV left. The size correction (after Kumagai and Oba) uses a static permittivity of 7.0 to 7.6 by axis. Of three sites it is on the one that is lowest at a charge of +2, by 0.19 and 0.22 eV in PBEsol. Its other charges were started only there, and on another site its levels may differ.", "VASP then ran HSE06 on three of the defect's structures and on the perfect cell, with the atoms held. Those are the states that were stable in r²SCAN or might become so, and the hybrid hasn't tested any other charge. The valence-band top is the perfect cell's highest level, moved by r²SCAN's step from its k-point to the true top, and the gap of 3.1 eV is HSE06's by our DFT code.", "As the Fermi level rises through the gap, the defect's charge goes from +2 to 0. (+2/0) lies 1.48 eV above the valence-band top and 1.63 eV below the conduction-band bottom. It takes more than one electron at once (negative U), and there the charge +1 lies 0.10 eV higher. No negative state was found to be stable in the gap.", "Counting from the valence-band top, the study from r²SCAN+rVV10's energies, in the same gap, has (+2/0) at 1.33 eV.", "At a charge of +2, one Mg atom nearby moves 1.3 Å away from the site, and then has 4 Se at 2.51 to 2.80 Å. At a charge of 0, one Mg atom nearby moves 1.2 Å away from the site, and then has 4 Se at 2.50 to 2.83 Å.", "No run was made at a negative charge, since the search stops where PBEsol shows no level of the defect's own for more electrons, so such a state isn't ruled out.", "HSE06 often makes so wide a gap too narrow, by a few tenths of an eV or, in the widest, by over 2 eV, so levels may lie further from one edge or both than is given, and one just inside the true gap may be missed."]}, "run_times": {"this_property": ["Our DFT code, r²SCAN single point, 2 runs (16 atoms): 16 s (24 k-points) and 33 s (96 k-points) on 4 vCPUs (Intel Xeon).", "Our DFT code, r²SCAN single point with band energies (16 atoms, 24 k-points, bands at 54 k-points): 28 s on 16 vCPUs (Intel Xeon).", "Our DFT code, r²SCAN single point with band energies, 2 runs (16 atoms, bands at 4 k-points): 20 s (24 k-points) and 26 s (54 k-points) on 4 vCPUs (Intel Xeon).", "Our DFT code, HSE06 single point with band energies (16 atoms, 36 k-points, bands at 2 k-points): 3.5 min on 16 vCPUs (Intel Xeon).", "Our DFT code, r²SCAN DFPT Γ-point phonons, permittivity and Born charges with their ground state (16 atoms, 36 k-points, further k-points of its own for the field's response): 2.1 min on 16 vCPUs (Intel Xeon).", "pydefect, finite-size charge corrections, 10 runs: 2 to 3 s each on 4 vCPUs (AMD EPYC), summing to 24 s.", "Its runs, timed or not, include those on the perfect crystal, and the semilocal search for the defect's structures."]}}